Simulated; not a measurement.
{"formula": "HfTi3", "space_group": "Pmmn", "property": "relaxed structure and formation energy", "method": {"name": "r²SCAN", "program": "dft", "known_error": "On alloys and other crystals with few anions or none in our tests, it missed measured formation enthalpies by 0.05 eV per atom and volumes by 1.5% on average. Its competing phases and elements may have used any of our builds. Put on one zero, their energies agreed within 0.13 meV per atom in nine of ten, but about one magnetic run in fifty ended in another state."}, "notes": ["A learned potential took the relaxation's first steps, and DFT finished it. No distortion of lower symmetry was looked for, except any that an order of spins or orbitals brings, so the crystal may be unstable against one.", "The values with spin–orbit coupling rest on a further run, with no atom moved. All the others leave it out.", "The hull is built from a list of measured and predicted phases of these elements, in the same method. Most of those were relaxed by a learned potential and then loosely by DFT, which in a few left the potential's cell as it was.", "In our tests the cohesive energies of 22 transition metals missed by 0.4 eV per atom on average, and a compound carries its elements' errors in proportion.", "The states at the Fermi level are averaged over about 0.1 eV.", "A label such as Ti1 counts that element's sites, in the structure's order.", "The formation energy is relative to hcp Hf and ω-Ti (lower in r²SCAN than its usual form)."], "values": {"formation_energy_eV_per_atom": 0.031, "energy_above_hull_meV_per_atom": 44, "cohesive_energy_eV_per_atom": 5.07, "band_gap_eV": 0.0, "states_at_fermi_level_per_eV_per_atom": 0.84, "unenhanced_sommerfeld_coefficient_mJ_per_K2_per_mol_of_atoms": 1.99, "density_g_per_cm3": 7.2, "volume_Å3_per_atom": 18.58, "magnetic_order": "none", "formation_energy_with_spin_orbit_eV_per_atom": 0.027, "band_gap_with_spin_orbit_eV": 0.0, "states_at_fermi_level_with_spin_orbit_per_eV_per_atom": 0.84, "dimensions_of_bonding": 3, "is_polar": false, "nearest_neighbours_Å": {"Ti–Ti": 2.9, "Hf–Ti": 2.97}, "neighbours": {"Hf": "12 Ti (6 at 2.97, 2 at 2.99 and 4 at 3.01 Å) [anticuboctahedron]", "Ti1": "8 Ti (4 at 2.91, 2 at 2.92 and 2 at 3.14 Å) and 4 Hf (2 at 2.97 and 2 at 3.01 Å) [anticuboctahedron]", "Ti2": "8 Ti at 2.90 to 3.14 Å and 4 Hf (2 at 2.97, 1 at 2.99 and 1 at 3.01 Å) [anticuboctahedron]"}, "lowest_mixture_of_other_formulas": [{"formula": "HfTi2", "space_group": "P6/mmm", "share_of_atoms": 0.75, "formation_energy_eV_per_atom": -0.017, "structure_is_from": "OQMD"}, {"formula": "Ti", "share_of_atoms": 0.25}], "energy_above_that_mixture_meV_per_atom": 44}, "structure": {"origin_choice": 2, "cell": {"a": 4.73, "b": 6.012, "c": 5.228}, "sites": [["Hf", "2a", 0.25, 0.25, 0.1584], ["Ti", "2b", 0.25, 0.75, 0.1846], ["Ti", "4e", 0.25, 0.0039, 0.6604]], "relaxed_in": "r²SCAN", "before_relaxation": {"source": "a calculated one from the Open Quantum Materials Database", "space_group": "Pmmn", "origin_choice": 2, "cell": {"a": 4.71, "b": 6.003, "c": 5.222}, "sites": [["Hf", "2a", 0.25, 0.25, 0.1574], ["Ti", "2b", 0.25, 0.75, 0.188], ["Ti", "4e", 0.25, 0.0045, 0.6592]]}}, "notes_on_the_results": {"notes": ["Another structure of this formula, one from the Materials Project in space group P6_3/mmc, is level with the crystal, and has nearly the same volume.", "No lower state came from starting with parallel or opposed spins."]}, "run_times": {"relaxation_and_ground_state": ["The learned potential PET-MAD, first guess at the structure, which DFT may not use (8 atoms): 9 s on 4 vCPUs (Intel Xeon).", "r²SCAN single point, 17 runs (8 atoms): from 11 s (300 k-points, light settings) to 57 s (300 k-points, spin-polarised, light settings) on 4 vCPUs (AMD EPYC), summing to 7.8 min.", "r²SCAN single point, 4 runs (16 atoms, spin-polarised, light settings): from 14 s (192 k-points) to 19 s (180 k-points) on 16 vCPUs (AMD EPYC), summing to 65 s.", "r²SCAN relaxation (8 atoms, 252 k-points, 5 steps): 10 s on 16 vCPUs (AMD EPYC).", "r²SCAN single point with band energies (8 atoms, 300 k-points, bands at 270 k-points): 10 s on 16 vCPUs (AMD EPYC).", "r²SCAN single point with density of states (8 atoms, 128 k-points, 1,024-point k-mesh for the density of states): 22 s on 4 vCPUs (AMD EPYC).", "r²SCAN+SOC single point with density of states (8 atoms, 128 k-points, 1,024-point k-mesh for the density of states): 29 s on 16 vCPUs (AMD EPYC).", "Together these used 64 vCPU-minutes."]}}